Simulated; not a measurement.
{"step": "CH2ICO* → CHICO* + H*", "face": "Ru(0001)", "about": "Part of a network of reactions for the thermal atomic layer deposition of Ru on itself. The slab was cut from the crystal at rev-vdW-DF2's lattice (a = 2.711, c = 4.276 Å), and is 6.4 Å thick, with its lowest 50% of atoms held. In rev-vdW-DF2's tests of this slab with Cl, CO and an adatom, a finer k-mesh than the energies' moved an energy of adsorption by up to 0.01 eV (0.5%), a wider cell (where the site was the same) by 0.01 eV (0.6%), and more held layers by 0.07 eV (3.3%), where the percentages are of those energies' mean size.", "method": "Plane-wave PAW DFT in our DFT code. rev-vdW-DF2 made the structures and vibrations, from starts that learned potentials proposed, and r²SCAN+rVV10, optB88-vdW and RPBE are single points on those structures. optB88-vdW is close kin to rev-vdW-DF2, so their agreement shows little, and RPBE has no dispersion, so it binds large fragments too weakly. A star marks what is adsorbed. Each fragment is alone in its cell on a clean face, where a film that grows is crowded and rough. Energies are electronic, with no zero-point energy unless they say so. The slab is Ru64, with its lowest 32 atoms held, in a cell of 1.02 nm² by 22.5 Å, with a dipole correction. Its k-mesh is 2×2 shifted for structures and 3×3 shifted for energies, which are extrapolated from a Gaussian smearing of 0.2 eV. Each energy had a search for lower electronic states. rev-vdW-DF2's also tested for a magnet, and the other methods have spin only where it found one. Wavenumbers are with the slab held still, so by the reduced mass the stretch of a bond to one of its atoms is too low, by up to about half where that atom is much the lighter. Reactants and products are each at their lowest found, and apart, from runs that aren't among those timed here. Atoms count as bonded within 1.22 times the sum of their covalent radii plus 0.1 Å, and hollows of different stacking aren't told apart.", "search": "The learned potential PET-MAD began 36 scans and 80 guesses with the bonds half made, and refined the lowest. Another learned potential climbed from 32 copies of the lowest tops. DFT tried 2 of the lowest paths, and a lower one may exist. Moves between sites and conformers are taken to be faster than the step. One calculator jumped between all these structures, which is the likely cause of any warning on its trajectory's energy.", "known_errors": ["Against 15 barriers of small molecules on Ru, Rh, Ir and NiAl, derived from measurements (three are those of functionals that match molecular beams, one of them RPBE), the mean absolute error was 0.41 eV (46% of the mean size) in rev-vdW-DF2, 0.50 (55%) in r²SCAN+rVV10, 0.35 (39%) in optB88-vdW and 0.16 (18%) in RPBE. On average rev-vdW-DF2 put the 7 from the gas 0.56 eV (77%) too low, the 5 splittings on the surface 0.29 eV (31%) too low and the 3 recombinations 0.28 eV (22%) too high. In rev-vdW-DF2, 29 differences between them of over 0.2 eV (0.87 on average) were 58% off, and 86% had the right sign. So rev-vdW-DF2 missed our pass mark (0.2 eV and 25%, with differences under 50% off and 85% right in sign). RPBE met it. Trends between faces are barely tested. No measured case had a halogen, a precursor or a large ligand, or was on Mo or a silicide.", "A random 162 steps were searched again on PET-MAD alone, about three times as hard and from another seed. In rev-vdW-DF2 its top was over 0.1 eV lower (about 14% of a typical barrier) in 24, and that much higher in 11. Only 10 of the lower ones were converged saddles that lead to the products, and those were at most 0.5 eV lower.", "As a test of the program alone, VASP made r²SCAN+rVV10 single points on the same structures for 1099 steps of smaller fragments without spin. Its barriers differed from our DFT code's by a mean 0.004 eV (0.6% of their mean size), and by at most 0.03."], "outcome": "On the lowest proposed path DFT couldn't converge this step's saddle, so the barrier is only an estimate, which may be too high or too low. The top is no stationary point: DFT relaxed it with its reacting coordinates held where PET-MAD's path was highest, and with springs on any other bond within the adsorbate that was about to part. Its distances from the slab were held too, as a first relaxation slid away from that point or was otherwise unsound. ", "in_rev-vdW-DF2": {"apart": {"H*": "H to 3 Ru", "CHICO*": "O to 1 Ru; C to 3 Ru; C to 1 Ru; I to 2 Ru"}, "at_the_top": {"bonds_to_the_slab_Å": {"O1–Ru(s)": [2.07], "C2–Ru(s)": [2.06, 2.16, 2.51], "I6–Ru(s)": [2.64, 2.7, 3.24]}, "own_bonds_Å": {"O1–C2": 1.32, "C2–C3": 1.5, "C3–H4": 1.1, "C3–H5": 1.11, "C3–I6": 2.29}, "bader_charge_e": -0.5, "bader_charges_e": {"O1": -0.99, "C2": 0.37, "C3": -0.16, "H4": 0.06, "H5": 0.07, "I6": 0.16}, "work_function_eV": {"clean": 5.3, "with_it": 4.56}, "d_band_centre_of_the_bonded_atoms_when_clean_eV": -1.46, "largest_move_of_a_slab_atom_Å": 0.1, "wavenumbers_cm-1": "40 59 81 127 140 155 261 360 372 570 639 940 1010 1063 1121 1361 2892 2967", "structure_Å": "O1 0.00 0.00 1.96; C2 0.26 -1.25 1.62; C3 0.87 -2.01 2.76; H4 0.16 -2.17 3.59; H5 1.80 -1.52 3.14; I6 1.44 -4.18 2.29; Ru(s) 0.17 0.68 0.01; Ru(s) 1.58 -1.71 0.09; Ru(s) -1.17 -1.77 0.09; Ru(s) 2.91 -4.04 0.03; Ru(s) 1.55 -6.46 0.00; Ru(s) 0.15 -4.10 -0.01"}}, "notes": ["CH2ICO* has no energy, as it relaxed to CH2CO* + I*."], "run_times": ["a search for a fragment's poses with the learned potential PET-MAD (70 atoms): 626 s on 16 vCPUs (AMD EPYC).", "a search for a step's saddles with the learned potential PET-MAD (70 atoms): 2,217 s on 16 vCPUs (Intel Xeon).", "rev-vdW-DF2 search for a saddle and its ends in our DFT code, with the learned potential PET-MAD choosing the steps (70 atoms): 2,327 s on 16 vCPUs (AMD EPYC).", "rev-vdW-DF2 relaxation of a slab in our DFT code (64 atoms): 29 s on 16 vCPUs (AMD EPYC).", "rev-vdW-DF2 single point on a slab in our DFT code, with a search for lower electronic states, 3 runs (64 to 70 atoms): 16 to 310 s each on 16 vCPUs (AMD EPYC).", "r²SCAN+rVV10 single point on a slab in our DFT code, with a search for lower electronic states, 2 runs (64 to 70 atoms): 130 to 281 s each on 16 vCPUs (AMD EPYC, Intel Xeon).", "optB88-vdW single point on a slab in our DFT code, with a search for lower electronic states, 2 runs (64 to 70 atoms): 32 to 52 s each on 16 vCPUs (AMD EPYC).", "RPBE single point on a slab in our DFT code, with a search for lower electronic states, 2 runs (64 to 70 atoms): 24 to 40 s each on 16 vCPUs (AMD EPYC).", "searches for saddles and their ends with a learned potential, and not DFT (70 atoms): 45 s on one shared H100.", "rev-vdW-DF2 relaxation of a held top in our DFT code, with the learned potential PET-MAD choosing the steps (70 atoms): 157 s on 16 vCPUs (Intel Xeon).", "rev-vdW-DF2 force constants of an adsorbate by finite differences in our DFT code (70 atoms): 578 s on 16 vCPUs (AMD EPYC)."]}